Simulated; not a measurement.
{"formula": "K2UBr5", "space_group": "Pnma", "property": "refractive index and optical absorption", "method": {"name": "r²SCAN+U by independent particles, moved to HSE06's gap, without excitons, local fields, phonons or spin–orbit coupling", "program": "dft", "known_error": "We have no test on magnets, and in our tests on 54 other crystals with direct gaps over 1.2 eV, it missed the refractive index measured below the gap by 3% on average."}, "notes": ["Spin–orbit coupling, which is left out, splits a partly filled f shell, and may change the gap and this spectrum markedly.", "The onsets share the error of HSE06's gap. We have no test on such magnets, and in our tests on four magnetic dioxides of actinides HSE06 missed the measured gap by 0.3 eV on average.", "Coordinates of k are in the reciprocal axes of the conventional cell.", "The remaining notes are on the crystal's structure and ground state.", "The ground state's moments on uranium are the spins alone, without the orbital moments that spin–orbit coupling brings. The real moments on uranium, and their order, may be quite different, or they may vanish.", "In our tests on UO₂, CeO₂ and CeF₃, the gap in r²SCAN+U was about 1 to 3 eV too narrow (against the measured gaps in Chen and Kaltsoyannis, J. Phys. Chem. C 126, 11426, 2022; Lukens et al., Chemical Science, 2023; and Itoh et al., Journal of Luminescence, 2009).", "With spin–orbit coupling a gap in r²SCAN+U is usually too narrow, so it needn't be nearer the real one than the gap without.", "r²SCAN+U can choose the wrong magnetic order, or give one to a crystal that really has none."], "caution": "The crystal's structure or ground state is in some doubt; see the notes after the results.", "values": {"refractive_index_at_long_wavelengths": 1.82, "electronic_permittivity": 3.33, "refractive_index_at_589_nm": 1.87, "refractive_index_at_589_nm_by_polarisation": {"along a": 1.86, "along b": 1.87, "along c": 1.88}, "birefringence_at_long_wavelengths": 0.018, "birefringence_at_589_nm": 0.027, "abbe_number": 21, "onset_of_direct_absorption_at_1_per_μm_eV": 3.13, "onset_above_band_gap_eV": 0.01, "onset_of_direct_absorption_at_10_per_μm_eV": 3.66, "direct_absorption_at_589_nm_per_μm": 0, "efficiency_of_an_ideal_solar_cell_0.5_μm_thick_by_direct_absorption_percent": 3.1}, "structure": {"cell": {"a": 13.426, "b": 9.245, "c": 8.486}, "sites": [["K", "8d", 0.1715, 0.0042, 0.0525], ["U", "4c", 0.0044, 0.25, 0.5749], ["Br", "4c", 0.006, 0.25, 0.9315], ["Br", "4c", 0.182, 0.25, 0.3681], ["Br", "4c", 0.2908, 0.25, 0.8333], ["Br", "8d", 0.0802, 0.5441, 0.6685]], "relaxed_in": "r²SCAN+U (U = 1 eV on uranium)", "starting_structure": "a calculated one from the Materials Project"}, "ground_state": {"method": "r²SCAN+U", "program": "dft", "energy_above_hull_meV_per_atom": 0, "magnetic_order": "ferromagnetic", "kind_of_order_is_decided_in_this_method": false}, "notes_on_the_results": {"notes": ["Every transition is moved up by 0.77 eV, which makes the least direct gap 3.12 eV, as in HSE06. That is also its band gap.", "The transition across r²SCAN+U's least direct gap, at a point near k = (0, 0.02, 0.28), is weak: its Kane energy 2|p|²/m is 0.09 eV, as a mean over polarisations (0.00 along a, 0.00 along b and 0.26 along c). That is summed over the 3 transitions within about 0.03 eV of the lowest. The first transition at that point whose mean Kane energy is 1 eV or more lies 2.71 eV higher.", "Some polarisation reaches 1 per μm at 3.12 eV, and at 3.30 eV all of them do, a spread of 0.19 eV. By axis, it is first reached at 3.30 eV along a, 3.21 eV along b and 3.12 eV along c.", "Up to 10 eV, the mean ε₂, smoothed, has peaks of 0.96 at 3.7 eV and 4.8 at 9.0 eV.", "Sunlight (AM1.5G) offers 1.3 mA/cm² above the band gap of 3.12 eV, of which a film 500 nm thick on a mirror, with no reflection at its front, absorbs 1.2. With only the radiative loss of a perfect absorber with that gap, a film's efficiency would be 3.1%.", "In a magnet one shift for all transitions is crude, and those within an ion's own shell, which colour many such crystals, are missing. With uranium, spin–orbit coupling could lower the edge by anything from almost nothing to about 1.2 eV, depending on which states form it. If p, d or f levels of uranium form a band edge, spin–orbit coupling mixes them, which can brighten a weak or forbidden transition, though not one that parity forbids, and can shrink the spread between polarisations. r²SCAN+U misplaces the f levels of uranium, so the transitions from or to them are unreliable.", "The remaining notes are on the crystal's structure and ground state.", "The magnetic order is undecided, since the lowest states are too close to rank with confidence.", "The ground state's band edges weren't searched for again with spin–orbit coupling, so its gap with that may be too wide."]}, "run_times": {"this_property": ["HSE06 single point with band energies, with its SCF unconverged, 2 runs (32 atoms, 4 k-points, bands at 9 k-points, spin-polarised): 2.9 to 4.0 min each on 32 vCPUs (AMD EPYC).", "PBEsol+U single point, 2 runs (32 atoms, 4 k-points, spin-polarised): 55 s to 3.3 min each on 4 vCPUs (AMD EPYC).", "PBEsol+U search for the lowest filling of the orbitals (32 atoms, 4 k-points, spin-polarised, light settings): 13 min on 4 vCPUs (AMD EPYC).", "HSE06 single point with band energies (32 atoms, 4 k-points, bands at 9 k-points, spin-polarised): 49 min on 32 vCPUs (AMD EPYC).", "r²SCAN+U single point with independent-particle optics, 2 runs (32 atoms, 54 k-points, spin-polarised): 4.7 min (1 k-point for the optics, 111 empty bands) and 50 min (229 empty bands) on 16 vCPUs (AMD EPYC).", "Together these used 45 vCPU-hours."]}}